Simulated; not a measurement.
{"material": "Si₀.₀₆₂₅Ge₀.₈₇₅Sn₀.₀₆₂₅/Ge on Ge(001)", "family": "junctions of silicon, germanium and tin", "design": {"substrate": "Ge", "face": "001", "first": "Si0.0625Ge0.875Sn0.0625", "second": "Ge"}, "junction": "Si₀.₀₆₂₅Ge₀.₈₇₅Sn₀.₀₆₂₅/Ge on Ge(001)", "substrate": "Ge", "face": "001", "method": "VASP. Each layer is strained to the substrate's lattice and relaxed in r²SCAN+rVV10. Its band edges are HSE06's, plus the shift that spin–orbit coupling gives the valence edge in r²SCAN. A superlattice of the two, relaxed in r²SCAN, lines them up. An alloy's conduction edge is the centre of its lowest unfolded valley. Its valence edge comes from the centre of its cell's three top levels, split again by the standard three-band formula, with its parents' calculated splitting under this strain and the cell's own strength of spin–orbit coupling.", "check_against_measurements": {"summary": "Against 19 measured junctions on (001), the barrier for holes missed by 0.10 eV on average, which passed narrowly. Most were measured by only one laboratory each, 17 have pure silicon as one side, and only three differ in tin, by up to 10%. The four barriers for electrons all join silicon to alloys with at most 35% germanium, so those in germanium-rich or tin alloys are unchecked, as are junctions of germanium with its tin alloys, the (110) face and the gaps.", "properties": {"barrier for holes": {"bar": "met", "least_change_taken_as_resolved": "0.2 eV"}, "barrier for electrons": {"bar": "missed, with only four measured junctions against the six needed, though those were 0.05 eV off on average", "least_change_taken_as_resolved": "0.2 eV"}}}, "limits": "The atoms are at rest and the interfaces abrupt. Each layer is taken as coherent and uniform, whether or not it could be grown so. This method's gaps are mostly too small, by up to about 0.3 eV in cubic III–V compounds, 0.5 in cubic II–VI ones and 0.9 in ZnO, so it can close a narrow gap that is really open. Against the centre of the top levels in cells of 256 atoms, in r²SCAN without spin–orbit coupling, an alloy's valence edge was mostly within 0.04 eV, but up to 0.12 too low in alloys of very unlike anions, whose highest, partly localised level lay up to 0.18 above it. The small cell also mixes the valleys, so the conduction edge can lie 0.3 eV above the cell's lowest level, and is then uncertain by about 0.1.", "definition": "A barrier is the step in energy that a carrier meets in passing from the first layer into the second, as the mean of the superlattice's two interfaces. For electrons it is the second layer's conduction edge less the first's, and for holes the first layer's valence edge less the second's.", "barriers_eV": {"HSE06": {"electrons": 0.008, "holes": 0.057}, "HSE06 with spin–orbit coupling": {"electrons": 0.008, "holes": 0.063}}, "alignment_as_calculated": "of type I, with both carriers in the first layer, though its smaller barrier is near enough to zero for the method's error to change the type", "first_layer": {"material": "Si0.0625Ge0.875Sn0.0625", "cell": "one special quasirandom structure of 32 atoms", "unstrained_a_by_Vegards_law_A": 5.692, "mean_strain_in_plane_percent": -0.74, "strain_along_growth_axis_percent": 0.58, "mean_tensile_stress_in_plane_GPa": -1.1, "mean_bond_lengths_A": {"Ge–Ge": 2.447, "Ge–Sn": 2.575, "Si–Ge": 2.412, "Si–Sn": 2.542}, "band_gap_eV": {"HSE06": 0.747, "HSE06 with spin–orbit coupling": 0.645}, "HSE06_valleys_above_conduction_edge_eV": {"L": [0.02, 0.0, 0.0, 0.01], "Γ": [0.1], "Δ": [0.16, 0.16, 0.26], "X": [0.3, 0.31, 0.39]}, "splitting_of_top_two_valence_bands_from_its_parents_under_this_strain_eV": 0.065, "small_cells_own_highest_level_above_the_valence_edge_eV": 0.012, "structure_before_relaxing": {"cell_A": [[7.99, 0.0, 0.0], [0.0, 7.99, 0.0], [0.0, 0.0, 11.464]], "symbols": ["Ge", "Ge", "Si", "Ge", "Ge", "Ge", "Sn", "Ge", "Ge", "Sn", "Ge", "Ge", "Ge", "Ge", "Ge", "Ge", "Si", "Ge", "Ge", "Ge", "Ge", "Ge", "Ge", "Ge", "Ge", "Ge", "Ge", "Ge", "Ge", "Ge", "Ge", "Ge"], "positions_A": [[0.0, 0.0, 0.716], [1.998, 0.0, 2.149], [1.998, 1.998, 3.582], [0.0, 1.998, 5.015], [0.0, 0.0, 6.448], [1.998, 0.0, 7.881], [1.998, 1.998, 9.314], [0.0, 1.998, 10.747], [0.0, 3.995, 0.716], [1.998, 3.995, 2.149], [1.998, 5.993, 3.582], [0.0, 5.993, 5.015], [0.0, 3.995, 6.448], [1.998, 3.995, 7.881], [1.998, 5.993, 9.314], [0.0, 5.993, 10.747], [3.995, 0.0, 0.716], [5.993, 0.0, 2.149], [5.993, 1.998, 3.582], [3.995, 1.998, 5.015], [3.995, 0.0, 6.448], [5.993, 0.0, 7.881], [5.993, 1.998, 9.314], [3.995, 1.998, 10.747], [3.995, 3.995, 0.716], [5.993, 3.995, 2.149], [5.993, 5.993, 3.582], [3.995, 5.993, 5.015], [3.995, 3.995, 6.448], [5.993, 3.995, 7.881], [5.993, 5.993, 9.314], [3.995, 5.993, 10.747]]}, "structure_after_relaxing": {"cell_A": [[7.99, 0.0, 0.0], [0.0, 7.99, 0.0], [0.0, 0.0, 11.45]], "symbols": ["Ge", "Ge", "Si", "Ge", "Ge", "Ge", "Sn", "Ge", "Ge", "Sn", "Ge", "Ge", "Ge", "Ge", "Ge", "Ge", "Si", "Ge", "Ge", "Ge", "Ge", "Ge", "Ge", "Ge", "Ge", "Ge", "Ge", "Ge", "Ge", "Ge", "Ge", "Ge"], "positions_A": [[-0.012, -0.011, 0.749], [2.027, 0.026, 2.156], [2.002, 1.903, 3.65], [0.012, 1.973, 5.004], [-0.029, -0.013, 6.436], [1.998, -0.082, 7.795], [2.003, 1.997, 9.31], [-0.101, 1.982, 10.788], [-0.096, 4.012, 0.667], [1.996, 3.969, 2.169], [2.002, 6.081, 3.646], [-0.03, 6.012, 5.003], [-0.011, 4.005, 6.411], [2.002, 4.081, 7.8], [2.002, 5.999, 9.299], [-0.013, 6.012, 10.712], [4.009, -0.009, 0.748], [5.965, -0.017, 2.147], [5.989, 1.991, 3.569], [3.984, 1.978, 5.009], [4.024, -0.013, 6.435], [5.992, 0.003, 7.869], [5.986, 1.976, 9.295], [4.095, 1.954, 10.814], [4.089, 4.011, 0.668], [5.991, 4.012, 2.162], [5.99, 5.998, 3.57], [4.027, 6.007, 5.009], [4.007, 4.005, 6.41], [5.988, 3.991, 7.873], [5.987, 6.013, 9.286], [4.008, 6.038, 10.737]]}}, "second_layer": {"material": "Ge", "cell": "four atoms", "unstrained_a_by_Vegards_law_A": 5.65, "mean_strain_in_plane_percent": 0.0, "strain_along_growth_axis_percent": 0.0, "mean_tensile_stress_in_plane_GPa": -0.0, "mean_bond_lengths_A": {"Ge–Ge": 2.447}, "band_gap_eV": {"HSE06": 0.812, "HSE06 with spin–orbit coupling": 0.716}, "HSE06_valleys_above_conduction_edge_eV": {"L": [-0.0, -0.0, 0.0, 0.0], "Γ": [0.09], "Δ": [0.24, 0.24, 0.24], "X": [0.44, 0.44, 0.44]}, "r2SCAN_splitting_of_top_two_valence_bands_eV": 0.0, "structure_before_relaxing": {"cell_A": [[3.995, 0.0, 0.0], [0.0, 3.995, 0.0], [0.0, 0.0, 5.65]], "symbols": ["Ge", "Ge", "Ge", "Ge"], "positions_A": [[0.0, 0.0, 0.706], [1.998, 0.0, 2.119], [1.998, 1.998, 3.531], [0.0, 1.998, 4.944]]}, "structure_after_relaxing": {"cell_A": [[3.995, 0.0, 0.0], [0.0, 3.995, 0.0], [0.0, 0.0, 5.65]], "symbols": ["Ge", "Ge", "Ge", "Ge"], "positions_A": [[0.0, 0.0, 0.706], [1.998, 0.0, 2.119], [1.998, 1.998, 3.531], [0.0, 1.998, 4.944]]}}, "superlattice_before_relaxing": {"cell_A": [[7.99, 0.0, 0.0], [0.0, 7.99, 0.0], [0.0, 0.0, 34.125]], "symbols": ["Ge", "Ge", "Si", "Ge", "Ge", "Ge", "Sn", "Ge", "Ge", "Sn", "Ge", "Ge", "Ge", "Ge", "Ge", "Ge", "Si", "Ge", "Ge", "Ge", "Ge", "Ge", "Ge", "Ge", "Ge", "Ge", "Ge", "Ge", "Ge", "Ge", "Ge", "Ge", "Ge", "Ge", "Si", "Ge", "Ge", "Sn", "Ge", "Ge", "Si", "Ge", "Ge", "Ge", "Ge", "Ge", "Ge", "Ge", "Ge", "Ge", "Ge", "Ge", "Ge", "Ge", "Ge", "Ge", "Ge", "Ge", "Ge", "Ge", "Ge", "Ge", "Ge", "Ge", "Ge", "Ge", "Ge", "Ge", "Ge", "Ge", "Ge", "Ge", "Ge", "Ge", "Ge", "Ge", "Ge", "Ge", "Ge", "Ge", "Ge", "Ge", "Ge", "Ge", "Ge", "Ge", "Ge", "Ge", "Ge", "Ge", "Ge", "Ge", "Ge", "Ge", "Ge", "Ge"], "positions_A": [[7.978, 7.979, 0.749], [2.027, 0.026, 2.156], [2.002, 1.903, 3.65], [0.012, 1.973, 5.004], [7.962, 7.977, 6.436], [1.998, 7.908, 7.795], [2.003, 1.997, 9.31], [7.89, 1.982, 10.788], [7.894, 4.012, 0.667], [1.996, 3.969, 2.169], [2.002, 6.081, 3.646], [7.96, 6.012, 5.003], [7.979, 4.005, 6.411], [2.002, 4.081, 7.8], [2.002, 5.999, 9.299], [7.977, 6.012, 10.712], [4.009, 7.981, 0.748], [5.965, 7.973, 2.147], [5.989, 1.991, 3.569], [3.984, 1.978, 5.009], [4.024, 7.977, 6.435], [5.992, 0.003, 7.869], [5.986, 1.976, 9.295], [4.095, 1.954, 10.814], [4.089, 4.011, 0.668], [5.991, 4.012, 2.162], [5.99, 5.998, 3.57], [4.027, 6.007, 5.009], [4.007, 4.005, 6.41], [5.988, 3.991, 7.873], [5.987, 6.013, 9.286], [4.008, 6.038, 10.737], [7.978, 7.979, 12.199], [2.027, 0.026, 13.606], [2.002, 1.903, 15.1], [0.012, 1.973, 16.454], [7.894, 4.012, 12.116], [1.996, 3.969, 13.619], [2.002, 6.081, 15.096], [7.96, 6.012, 16.453], [4.009, 7.981, 12.198], [5.965, 7.973, 13.597], [5.989, 1.991, 15.019], [3.984, 1.978, 16.459], [4.089, 4.011, 12.117], [5.991, 4.012, 13.612], [5.99, 5.998, 15.02], [4.027, 6.007, 16.459], [7.99, 7.99, 17.881], [1.998, 7.99, 19.293], [1.998, 1.998, 20.706], [7.99, 1.998, 22.118], [7.99, 7.99, 23.531], [1.998, 7.99, 24.943], [1.998, 1.998, 26.356], [7.99, 1.998, 27.768], [7.99, 7.99, 29.181], [1.998, 7.99, 30.593], [1.998, 1.998, 32.006], [7.99, 1.998, 33.418], [7.99, 3.995, 17.881], [1.998, 3.995, 19.293], [1.998, 5.993, 20.706], [7.99, 5.993, 22.118], [7.99, 3.995, 23.531], [1.998, 3.995, 24.943], [1.998, 5.993, 26.356], [7.99, 5.993, 27.768], [7.99, 3.995, 29.181], [1.998, 3.995, 30.593], [1.998, 5.993, 32.006], [7.99, 5.993, 33.418], [3.995, 7.99, 17.881], [5.993, 7.99, 19.293], [5.993, 1.998, 20.706], [3.995, 1.998, 22.118], [3.995, 7.99, 23.531], [5.993, 7.99, 24.943], [5.993, 1.998, 26.356], [3.995, 1.998, 27.768], [3.995, 7.99, 29.181], [5.993, 7.99, 30.593], [5.993, 1.998, 32.006], [3.995, 1.998, 33.418], [3.995, 3.995, 17.881], [5.993, 3.995, 19.293], [5.993, 5.993, 20.706], [3.995, 5.993, 22.118], [3.995, 3.995, 23.531], [5.993, 3.995, 24.943], [5.993, 5.993, 26.356], [3.995, 5.993, 27.768], [3.995, 3.995, 29.181], [5.993, 3.995, 30.593], [5.993, 5.993, 32.006], [3.995, 5.993, 33.418]]}, "superlattice_after_relaxing": {"cell_A": [[7.99, 0.0, 0.0], [0.0, 7.99, 0.0], [0.0, 0.0, 34.125]], "symbols": ["Ge", "Ge", "Si", "Ge", "Ge", "Ge", "Sn", "Ge", "Ge", "Sn", "Ge", "Ge", "Ge", "Ge", "Ge", "Ge", "Si", "Ge", "Ge", "Ge", "Ge", "Ge", "Ge", "Ge", "Ge", "Ge", "Ge", "Ge", "Ge", "Ge", "Ge", "Ge", "Ge", "Ge", "Si", "Ge", "Ge", "Sn", "Ge", "Ge", "Si", "Ge", "Ge", "Ge", "Ge", "Ge", "Ge", "Ge", "Ge", "Ge", "Ge", "Ge", "Ge", "Ge", "Ge", "Ge", "Ge", "Ge", "Ge", "Ge", "Ge", "Ge", "Ge", "Ge", "Ge", "Ge", "Ge", "Ge", "Ge", "Ge", "Ge", "Ge", "Ge", "Ge", "Ge", "Ge", "Ge", "Ge", "Ge", "Ge", "Ge", "Ge", "Ge", "Ge", "Ge", "Ge", "Ge", "Ge", "Ge", "Ge", "Ge", "Ge", "Ge", "Ge", "Ge", "Ge"], "positions_A": [[7.999, 8.004, 0.75], [2.028, 0.031, 2.175], [2.002, 1.905, 3.664], [0.01, 1.975, 5.008], [7.957, 7.974, 6.432], [1.997, 7.906, 7.79], [2.003, 1.997, 9.308], [7.887, 1.983, 10.791], [7.912, 3.99, 0.657], [1.996, 3.968, 2.183], [2.002, 6.083, 3.655], [7.949, 6.013, 4.991], [7.974, 4.009, 6.408], [2.002, 4.084, 7.794], [2.002, 5.999, 9.296], [7.977, 6.011, 10.71], [3.989, 8.004, 0.749], [5.966, 8.004, 2.125], [5.988, 1.994, 3.576], [3.985, 1.98, 5.015], [4.027, 7.974, 6.432], [5.992, 0.003, 7.872], [5.986, 1.977, 9.297], [4.096, 1.955, 10.818], [4.072, 3.99, 0.66], [5.992, 3.985, 2.135], [5.989, 5.999, 3.527], [4.038, 6.008, 4.997], [4.011, 4.01, 6.408], [5.988, 3.991, 7.874], [5.988, 6.012, 9.286], [4.007, 6.036, 10.733], [7.975, 7.975, 12.197], [2.028, 0.022, 13.594], [2.004, 1.894, 15.086], [0.01, 1.964, 16.427], [7.89, 4.015, 12.12], [1.996, 3.968, 13.618], [2.003, 6.086, 15.09], [7.983, 6.018, 16.472], [4.012, 7.976, 12.194], [5.963, 7.961, 13.599], [5.987, 1.987, 15.003], [3.985, 1.972, 16.44], [4.091, 4.014, 12.12], [5.99, 4.021, 13.621], [5.987, 6.0, 15.054], [4.003, 6.01, 16.484], [7.972, 7.997, 17.897], [1.997, 7.993, 19.289], [1.996, 1.998, 20.702], [7.993, 2.001, 22.119], [7.989, 7.987, 23.526], [1.997, 7.989, 24.942], [1.997, 2.002, 26.356], [7.994, 2.005, 27.777], [8.0, 7.99, 29.176], [1.999, 7.991, 30.605], [2.004, 1.992, 32.028], [7.975, 1.978, 33.411], [8.0, 3.981, 17.837], [1.994, 3.988, 19.276], [1.997, 5.987, 20.693], [7.99, 5.987, 22.11], [7.992, 3.996, 23.531], [1.998, 3.996, 24.942], [1.997, 5.989, 26.356], [7.994, 5.987, 27.775], [7.991, 3.998, 29.209], [2.005, 3.999, 30.623], [2.004, 6.003, 32.036], [7.979, 6.019, 33.428], [4.013, 7.997, 17.899], [5.993, 7.998, 19.318], [5.995, 2.008, 20.711], [3.993, 2.002, 22.117], [3.997, 7.987, 23.525], [5.994, 7.989, 24.945], [5.994, 2.0, 26.361], [3.992, 2.003, 27.772], [3.985, 7.99, 29.173], [5.992, 7.989, 30.561], [5.987, 1.966, 31.994], [4.011, 1.951, 33.438], [3.986, 3.981, 17.853], [5.997, 3.982, 19.259], [5.994, 5.977, 20.692], [3.996, 5.986, 22.108], [3.995, 3.996, 23.531], [5.993, 3.996, 24.944], [5.994, 5.991, 26.361], [3.992, 5.989, 27.77], [3.995, 3.998, 29.196], [5.986, 4.0, 30.624], [5.986, 6.029, 32.01], [4.007, 6.047, 33.456]]}, "run_times": ["r²SCAN+rVV10 relaxation of a strained layer in VASP, 2 runs (4 to 32 atoms): 76 to 1,607 s each on 16 vCPUs (Intel Xeon).", "r²SCAN and HSE06 levels of a strained layer in VASP, 2 runs (4 to 32 atoms): 237 to 2,791 s each on 16 vCPUs (Intel Xeon).", "r²SCAN levels of a strained layer, without and with spin–orbit coupling, in VASP, 2 runs (4 to 32 atoms): 44 to 1,222 s each on 16 vCPUs (AMD EPYC).", "r²SCAN relaxation of the superlattice in VASP (96 atoms): 7,089 s on 60 vCPUs (AMD EPYC)."]}